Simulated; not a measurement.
{"material": "amorphous SiO₂/largely crystalline HfO₂ with an oxide layer of 75% Pr and 25% Ba", "family": "dipole layers between amorphous silica and largely crystalline hafnia", "design": {"dopant": "Ba", "codopant": "Pr", "share": 75}, "added_cations_1e14_per_cm2": {"Ba": 1.81, "Pr": 5.44}, "method": "Learned potentials made this structure. NEP89 quenched the two films, and PET-MAD relaxed them, and then, with every mass set to 25 u, melted the middle of the stack at 5000 K, held it at 3200 K for 4.5 ps, cooled it to 1400 K in 9 ps and then to 100 K, and relaxed it. r²SCAN in our DFT code at 500 eV (PAW, Γ point, dipole correction) then relaxed it for up to 12 steps, towards 0.12 eV/Å. Atoms tagged 0 stayed where the potentials put them, and those tagged 2 moved as one body. The undoped stacks' and crystalline oxides' values were calculated beforehand in our DFT code, with the same PAW files. A threshold shift is the vacuum step of a blank, which is the same stack with a layer of HfO₂, less this stack's. The learned potential is poor for open 4f shells, so it melted La in place of Pr, and only the DFT relaxation tells the two apart. There Pr is trivalent, with its 4f electrons held in the core, so their levels are left out of the gap.", "check_against_measurements": "This method missed its check: for six elements, differences between mean shifts were 0.32 V off, where 0.25 was allowed and predicting no change gives 0.44. That supports a large change's direction, and not its size. The other quantities are unchecked. No measured shift was compared for Ba. No measured shift was compared for Pr.", "limits": "There is no silicon channel, gate metal or fixed charge, and the layer was put at the interface by hand. The potentials have no explicit long-range electrostatics. PET-MAD's energies favour large dipoles more than r²SCAN's do, so it probably exaggerates differences between layers. The slab's free faces can set its gap. The melt's height is fixed by an assumed volume for each oxide, which the added thickness mostly repeats.", "note": "This is one small glass. Its step scatters from glass to glass by 0.6 to 1.2 V, depending on the layer, so only the mean of many is a prediction. A state's shares are as our DFT code divides it among the atoms, and another division would give other shares.", "caution": "Some of these results are doubtful; see the notes after them.", "zero_of_the_shifts": "The blank only adds HfO₂ to HfO₂, which should shift nothing, yet its vacuum step lies 0.26 ± 0.05 V from that of the stack with no layer, for an unknown cause. So the zero of these shifts is unsure by about that much, and those from the blank were mostly more negative than the measured ones.", "threshold_shift_of_all_cells_V": {"mean": -0.905, "standard_error": 0.081, "cells": 128, "mean_from_the_stack_with_no_layer": -0.641}, "r2SCAN": {"vacuum_step_hafnia_less_silica_eV": -0.202, "slab_gap_eV": 4.182, "highest_filled_state_shares": {"O": 0.95, "Si": 0.0, "Hf": 0.05, "Pr": 0.0, "Ba": 0.0}, "lowest_empty_state_shares": {"O": 0.49, "Si": 0.05, "Hf": 0.25, "Pr": 0.21, "Ba": 0.01}, "threshold_shift_V": -1.215, "largest_force_left_eV_per_angstrom": 0.119, "dopants": {"Ba": {"effective_coordination_number": 5.92, "oxygen_bond_angstrom": 2.726, "share_of_its_oxygens_on_Si": 1.0, "share_of_its_oxygens_on_Hf": 0.17}, "Pr": {"effective_coordination_number": 6.13, "oxygen_bond_angstrom": 2.453, "share_of_its_oxygens_on_Si": 0.62, "share_of_its_oxygens_on_Hf": 0.47}}, "Si_O_Si_bridges": 39, "oxygens_on_one_Si": 18, "O_O_bonds": 0}, "structure_from_the_learned_potentials": {"cell_angstrom": [10.5, 10.5, 30.0], "elements": "O O O O O O Si O O O O O Si Si O O Si O O Si O O Si Si O O O Si O Si Si O O O O O Si O O O Si O O Si Si Si O Si Si Si Si Si O O Si Si O O O O O Si O O Si O O O O O O O Hf O Hf Hf O Hf Hf Hf O Hf O O O O O O O Hf Hf O Hf Hf O O O O Hf O O O Hf O O O O Hf O O O O O Hf O O O Hf Hf Hf O Hf O O O Hf Hf O O O O O O O O O O Hf Hf O O O Hf O Pr O O Pr Pr O O O O Ba O Pr O Pr Pr O Ba O O", "tags": "1101110100001111010000111111010101100110101000101111100111111001100000012111212122221221212121112122112121121112211121111222212211221222212111221111111111111111111", "positions_angstrom": [[8.746, 2.575, 12.262], [4.489, 2.419, 10.224], [5.738, 10.232, 6.518], [5.007, 5.174, 13.997], [1.472, 5.884, 17.063], [6.054, 8.321, 10.704], [6.43, 6.566, 7.747], [1.006, 3.44, 16.551], [1.25, 0.537, 7.631], [0.655, 1.933, 5.511], [3.642, 8.702, 6.957], [6.142, 5.999, 9.268], [5.039, 2.775, 11.722], [5.252, 7.048, 10.191], [10.058, 1.355, 9.322], [0.124, 10.276, 12.439], [0.728, 7.141, 8.148], [2.134, 1.654, 9.804], [9.621, 7.134, 5.601], [8.644, 1.46, 8.486], [10.139, 5.967, 7.905], [3.02, 0.403, 5.838], [5.545, 5.498, 12.536], [9.072, 10.106, 12.51], [6.009, 9.93, 15.191], [9.164, 6.465, 11.179], [7.46, 2.884, 14.665], [0.381, 4.933, 16.318], [0.461, 9.756, 5.406], [4.941, 8.703, 15.25], [0.999, 1.764, 8.668], [4.605, 6.337, 11.522], [2.16, 6.698, 7.495], [0.848, 7.119, 9.811], [6.303, 1.681, 11.847], [4.944, 6.432, 7.032], [1.363, 0.512, 6.015], [7.783, 2.305, 9.632], [3.502, 9.741, 18.926], [7.773, 0.113, 8.26], [3.698, 1.035, 9.845], [8.379, 9.39, 6.089], [3.964, 2.698, 12.906], [7.14, 9.61, 7.146], [4.124, 10.233, 6.896], [3.674, 7.267, 7.667], [8.361, 8.614, 12.618], [10.28, 2.947, 6.496], [0.388, 6.552, 13.988], [3.004, 0.496, 16.013], [0.27, 6.05, 10.961], [7.799, 1.796, 11.162], [10.034, 2.212, 14.601], [0.056, 8.493, 7.552], [9.87, 8.713, 6.099], [8.426, 6.977, 12.506], [0.921, 6.629, 12.424], [0.596, 4.524, 10.878], [2.051, 1.263, 14.944], [0.804, 5.131, 14.675], [8.245, 0.216, 11.204], [9.252, 5.818, 6.549], [8.962, 2.128, 7.034], [6.959, 6.339, 12.808], [8.616, 2.107, 13.871], [9.746, 4.379, 5.905], [3.961, 7.389, 9.262], [6.796, 8.162, 7.81], [7.65, 5.815, 6.954], [4.055, 0.388, 8.389], [0.745, 3.134, 7.811], [3.866, 0.008, 11.066], [5.203, 6.69, 23.064], [8.74, 1.683, 20.707], [5.17, 0.434, 19.435], [8.77, 5.687, 19.249], [5.202, 2.806, 24.537], [6.966, 8.313, 20.388], [3.452, 4.102, 24.167], [1.79, 0.46, 19.353], [1.703, 2.807, 24.54], [6.954, 9.354, 24.165], [10.453, 0.324, 22.779], [6.952, 2.853, 22.583], [4.506, 8.482, 13.681], [5.205, 8.059, 24.535], [5.202, 10.499, 24.589], [1.718, 9.462, 20.731], [3.451, 2.852, 22.582], [0.26, 1.64, 16.479], [3.453, 9.353, 24.165], [0.009, 7.091, 18.91], [6.95, 4.103, 24.167], [10.466, 3.095, 20.442], [3.06, 7.179, 18.759], [8.716, 4.242, 20.756], [3.453, 0.325, 22.775], [6.903, 9.845, 18.846], [8.701, 6.689, 23.065], [10.456, 8.103, 22.579], [8.713, 9.465, 20.582], [6.778, 1.786, 18.785], [10.453, 9.35, 24.166], [1.614, 1.694, 20.942], [3.454, 5.575, 22.778], [5.459, 4.122, 16.45], [5.23, 9.487, 20.788], [1.702, 6.689, 23.063], [5.273, 1.715, 20.967], [7.259, 4.45, 18.708], [7.235, 7.069, 18.827], [8.703, 8.058, 24.536], [8.702, 10.5, 24.594], [6.977, 3.162, 20.348], [8.302, 0.469, 13.72], [3.48, 1.712, 19.101], [10.454, 2.85, 22.585], [8.736, 0.404, 19.095], [10.455, 8.366, 20.482], [3.486, 3.196, 20.455], [10.466, 4.518, 18.96], [5.204, 1.44, 23.064], [3.454, 8.102, 22.58], [1.702, 5.248, 24.59], [5.202, 5.249, 24.592], [1.669, 5.631, 19.295], [1.702, 1.439, 23.067], [8.704, 2.808, 24.54], [9.32, 5.273, 16.542], [5.253, 4.198, 20.465], [8.699, 5.249, 24.593], [6.951, 5.575, 22.778], [1.714, 6.927, 20.941], [6.956, 8.104, 22.58], [1.702, 8.057, 24.534], [6.955, 0.327, 22.777], [1.704, 10.498, 24.593], [3.476, 8.292, 20.461], [10.452, 4.103, 24.169], [0.039, 9.742, 18.834], [5.17, 7.006, 20.772], [8.742, 6.941, 20.921], [8.705, 1.44, 23.068], [10.45, 5.575, 22.779], [5.202, 5.72, 18.599], [5.417, 7.367, 16.018], [9.238, 6.5, 13.844], [5.894, 9.755, 12.381], [3.652, 3.632, 15.28], [8.943, 0.888, 16.978], [0.942, 7.808, 14.799], [3.48, 9.414, 15.863], [0.151, 1.802, 18.747], [2.255, 8.853, 12.373], [3.238, 4.45, 18.81], [7.011, 5.428, 15.515], [4.248, 1.467, 16.326], [6.664, 1.389, 16.358], [1.523, 8.191, 17.139], [1.774, 0.328, 17.147], [1.185, 2.523, 12.334], [5.902, 4.147, 11.713], [1.693, 4.209, 20.8]]}, "structure_after_r2SCAN": {"cell_angstrom": [10.5, 10.5, 30.0], "elements": "O O O O O O Si O O O O O Si Si O O Si O O Si O O Si Si O O O Si O Si Si O O O O O Si O O O Si O O Si Si Si O Si Si Si Si Si O O Si Si O O O O O Si O O Si O O O O O O O Hf O Hf Hf O Hf Hf Hf O Hf O O O O O O O Hf Hf O Hf Hf O O O O Hf O O O Hf O O O O Hf O O O O O Hf O O O Hf Hf Hf O Hf O O O Hf Hf O O O O O O O O O O Hf Hf O O O Hf O Pr O O Pr Pr O O O O Ba O Pr O Pr Pr O Ba O O", "tags": "1101110100001111010000111111010101100110101000101111100111111001100000012111212122221221212121112122112121121112211121111222212211221222212111221111111111111111111", "positions_angstrom": [[8.88, 2.605, 12.077], [4.514, 2.449, 10.198], [5.738, 10.232, 6.518], [5.086, 5.198, 13.996], [2.003, 5.428, 16.592], [6.11, 8.31, 10.613], [6.43, 6.566, 7.747], [1.305, 3.08, 16.106], [1.25, 0.537, 7.631], [0.655, 1.933, 5.511], [3.642, 8.702, 6.957], [6.142, 5.999, 9.268], [5.084, 2.833, 11.691], [5.257, 7.053, 10.182], [10.059, 1.351, 9.312], [0.15, 10.185, 12.215], [0.728, 7.141, 8.148], [2.158, 1.664, 9.774], [9.621, 7.134, 5.601], [8.644, 1.46, 8.486], [10.139, 5.967, 7.905], [3.02, 0.403, 5.838], [5.585, 5.537, 12.532], [9.106, 10.094, 12.349], [6.269, 9.907, 14.873], [9.213, 6.475, 11.127], [7.822, 2.971, 14.516], [0.704, 4.604, 16.016], [0.461, 9.756, 5.406], [5.346, 8.569, 14.97], [0.999, 1.764, 8.668], [4.628, 6.339, 11.508], [2.16, 6.698, 7.495], [0.87, 7.176, 9.774], [6.36, 1.755, 11.817], [4.944, 6.432, 7.032], [1.363, 0.512, 6.015], [7.766, 2.348, 9.559], [3.917, 9.225, 18.483], [7.773, 0.113, 8.26], [3.722, 1.06, 9.837], [8.379, 9.39, 6.089], [4.018, 2.764, 12.876], [7.14, 9.61, 7.146], [4.124, 10.233, 6.896], [3.674, 7.267, 7.667], [8.351, 8.629, 12.522], [10.28, 2.947, 6.496], [0.478, 6.462, 13.868], [3.282, 0.217, 15.576], [0.322, 6.087, 10.895], [7.832, 1.84, 11.086], [10.323, 2.063, 14.291], [0.056, 8.493, 7.552], [9.87, 8.713, 6.099], [8.477, 6.998, 12.445], [0.982, 6.68, 12.327], [0.664, 4.571, 10.774], [2.16, 0.603, 14.462], [0.836, 4.944, 14.357], [8.222, 0.236, 11.089], [9.252, 5.818, 6.549], [8.962, 2.128, 7.034], [7.057, 6.292, 12.778], [8.864, 2.112, 13.666], [9.746, 4.379, 5.905], [3.961, 7.389, 9.262], [6.796, 8.162, 7.81], [7.65, 5.815, 6.954], [4.055, 0.388, 8.389], [0.745, 3.134, 7.811], [3.921, 0.047, 11.06], [5.694, 6.19, 22.611], [9.175, 1.194, 20.258], [5.63, -0.108, 19.014], [9.251, 5.184, 18.734], [5.693, 2.306, 24.084], [7.462, 7.805, 19.931], [3.943, 3.602, 23.714], [2.233, 0.002, 18.928], [2.194, 2.306, 24.087], [7.444, 8.853, 23.712], [10.944, -0.177, 22.326], [7.443, 2.352, 22.13], [4.843, 8.301, 13.442], [5.696, 7.558, 24.082], [5.693, 9.998, 24.136], [2.17, 8.97, 20.272], [3.941, 2.351, 22.13], [0.56, 1.24, 16.09], [3.943, 8.852, 23.712], [0.57, 6.626, 18.47], [7.441, 3.602, 23.714], [10.934, 2.637, 20.009], [3.616, 6.64, 18.351], [9.219, 3.758, 20.307], [3.943, -0.176, 22.322], [7.364, 9.327, 18.443], [9.191, 6.188, 22.612], [10.947, 7.603, 22.126], [9.187, 8.988, 20.123], [7.185, 1.286, 18.362], [10.944, 8.85, 23.713], [2.11, 1.231, 20.494], [3.944, 5.075, 22.325], [5.886, 3.882, 16.259], [5.69, 8.965, 20.355], [2.193, 6.188, 22.61], [5.746, 1.193, 20.522], [7.737, 3.913, 18.32], [7.71, 6.564, 18.324], [9.194, 7.557, 24.083], [9.193, 9.999, 24.141], [7.471, 2.651, 19.945], [8.397, 0.516, 13.556], [3.969, 1.188, 18.649], [10.944, 2.35, 22.132], [9.15, -0.067, 18.63], [10.908, 7.884, 20.039], [3.945, 2.663, 20.005], [10.98, 4.045, 18.514], [5.694, 0.939, 22.612], [3.944, 7.601, 22.128], [2.193, 4.748, 24.137], [5.693, 4.748, 24.139], [2.177, 5.141, 18.861], [2.193, 0.938, 22.614], [9.195, 2.307, 24.087], [9.692, 5.024, 16.434], [5.705, 3.67, 20.089], [9.19, 4.748, 24.14], [7.442, 5.074, 22.324], [2.223, 6.432, 20.501], [7.447, 7.603, 22.127], [2.193, 7.556, 24.081], [7.446, -0.174, 22.324], [2.194, 9.998, 24.14], [3.94, 7.795, 20.036], [10.942, 3.602, 23.716], [0.496, 9.269, 18.356], [5.677, 6.509, 20.37], [9.226, 6.458, 20.432], [9.195, 0.94, 22.615], [10.941, 5.074, 22.326], [5.683, 5.193, 18.365], [5.955, 7.297, 15.739], [9.32, 6.539, 13.791], [5.988, 9.831, 12.216], [3.86, 3.675, 15.36], [9.246, 0.58, 16.565], [1.129, 7.616, 14.748], [3.862, 9.163, 15.595], [0.552, 1.347, 18.334], [2.343, 8.948, 12.532], [3.69, 3.891, 18.286], [7.336, 5.401, 15.301], [4.406, 1.354, 15.753], [6.89, 1.415, 16.028], [2.062, 7.842, 16.892], [2.162, 0.044, 16.79], [1.391, 2.635, 12.246], [5.945, 4.199, 11.677], [2.194, 3.729, 20.352]]}, "notes_on_the_results": {"known_limit": "Where our DFT code holds a lanthanide's 4f shell in the core, it uses pslibrary's PAW files with an added f projector. That projector was set by agreement with VASP, so a repeat in VASP isn't wholly independent. "}, "run_times": ["melt and quench of 2 cells with the learned potential PET-MAD, 64 runs (163 atoms): 4,009 to 5,451 s each on 4 vCPUs (AMD EPYC).", "r²SCAN relaxation in our DFT code, 128 runs (163 atoms): 138 to 1,197 s each on 16 vCPUs (AMD EPYC, Intel Xeon).", "HSE06 single point in our DFT code, 4 runs (163 atoms): 580 to 788 s each on 16 vCPUs (AMD EPYC)."]}